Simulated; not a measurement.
{"formula": "NaPO3", "space_group": "P-1", "property": "point defect", "of": {"defect": "Ca on Na's site", "site": ["Na", "2i", 0.4215, 0.7434, 0.7017]}, "method": {"name": "DD-RSH-CAM supercell at one k-point, with the atoms held where r²SCAN left them after a search in PBEsol, and corrected for its size", "program": "VASP 6.6.1, with our DFT code for the band gap and the permittivities, and pydefect 0.10.1 for the correction", "known_error": "Seventeen donors' levels were 0.19 eV from measured ones on average, but the six deeper than 0.1 eV were 0.4 off and the worst 1.7."}, "notes": ["VASP then ran DD-RSH-CAM on four of the defect's structures and on the perfect cell, with the atoms held. Those are the states that were stable in r²SCAN or might become so, and the hybrid hasn't tested any other charge. The valence-band top is the perfect cell's highest level, moved by r²SCAN's step from its k-point to the true top, and the gap of 10.4 eV is DD-RSH-CAM's by our DFT code. DD-RSH-CAM's share of exact exchange falls from 100% at short range to 44% at long range, which is the inverse of the crystal's electronic permittivity, and is half way between at 0.3 Å.", "This Ca has its usual valence at a charge of +1, so at −1 the last electrons may be trapped on the host's atoms beside it. Only the nearest neighbours are listed, so longer bonds may be left out.", "In our tests on nine oxides of Zn, Cd or main-group metals, DD-RSH-CAM's gap was always wider than the measured one, by 0.7 eV on average. So this gap may be too wide, and levels may lie nearer one edge or both than is given.", "The remaining notes are on the crystal's structure and ground state.", "The gap in r²SCAN is typically 20 to 30% too narrow, by our tests."], "caution": "Some of these results are doubtful; see the notes after them.", "structure": {"cell": {"a": 7.017, "b": 7.066, "c": 7.832, "alpha": 93.61, "beta": 103.12, "gamma": 90.01}, "sites": [["Na", "2i", 0.0551, 0.2516, 0.2799], ["Na", "2i", 0.256, 0.4769, 0.0148], ["Na", "2i", 0.4215, 0.7434, 0.7017], ["P", "2i", 0.0405, 0.7369, 0.3187], ["P", "2i", 0.2806, 0.9461, 0.1162], ["P", "2i", 0.3792, 0.2644, 0.6784], ["O", "2i", 0.0431, 0.5623, 0.2016], ["O", "2i", 0.1271, 0.7334, 0.5099], ["O", "2i", 0.132, 0.9133, 0.2424], ["O", "2i", 0.1772, 0.1839, 0.7105], ["O", "2i", 0.2424, 0.8062, 0.962], ["O", "2i", 0.2755, 0.1541, 0.0956], ["O", "2i", 0.3658, 0.2694, 0.4873], ["O", "2i", 0.4415, 0.4381, 0.7968], ["O", "2i", 0.4893, 0.9124, 0.247]], "relaxed_in": "r²SCAN", "starting_structure": "a calculated one from the Materials Project"}, "values": {"host_band_gap_eV": 10.43, "stable_charges": [1, -1], "transition_levels": [{"charges": "+1/-1", "above_valence_band_eV": 7.29, "below_conduction_band_eV": 3.14}]}, "ground_state": {"method": "r²SCAN", "program": "our DFT code", "energy_above_hull_meV_per_atom": 0, "magnetic_order": "none"}, "notes_on_the_results": {"notes": ["Charges from +1 to −1 were calculated, in a supercell of 90 atoms whose images lie 10.0 Å apart. There, at one mean-value k-point, away from Γ, VASP relaxed 13 defect structures with PBEsol, and then, with r²SCAN, the best at each charge that the defect held. A relaxation stops, often at its first step in the second functional, once it is predicted to gain under 4 meV more in the first or 8 meV in the second, and that gain is counted. One that runs out of steps may have up to 50 meV left. The size correction (after Kumagai and Oba) uses a static permittivity of 4.6 to 5.8 by axis. Of three sites it is on the one that is lowest at a charge of +1, by 0.02 and 0.10 eV in PBEsol. Its other charges were started only there, and on another site its levels may differ.", "As the Fermi level rises through the gap, the defect's charge goes from +1 to −1. (+1/−1) lies 7.29 eV above the valence-band top and 3.14 eV below the conduction-band bottom. It takes more than one electron at once (negative U), and there the charge 0 lies 1.55 eV higher.", "Counting from the valence-band top, the study from r²SCAN's energies, in HSE06's gap of 7.2 eV, has (+1/−1) at 4.85 eV. That puts (+1/−1) 2.35 eV below HSE06's conduction-band bottom.", "At a charge of +1, it has 6 O at 2.26 to 2.48 Å, where Na had 6 O at 2.26 to 2.64 Å. At a charge of −1, it has 6 O at 2.19 to 2.54 Å, where Na had 6 O at 2.26 to 2.64 Å, and 2 P atoms have moved 0.9 Å off their sites.", "At a charge of −1, DD-RSH-CAM leaves a force of 1.6 eV/Å, net of any in the perfect cell, on an atom, so that state might gain up to some tenths of an eV by relaxing.", "At a charge of −1 the extra electrons spread widely from each of the search's usual starting structures that settled in PBEsol, whose conduction band lies too low. So four distorted starting structures were relaxed again at a k-point where that band lies 0.70 eV higher. The lowest structure that kept those electrons localised was relaxed in r²SCAN at the usual k-point, and kept them there too."]}, "run_times": {"this_property": ["Our DFT code, r²SCAN DFPT permittivity and Born charges with their ground state (30 atoms, 24 k-points, further k-points of its own for the field's response): 19 s on 16 vCPUs (AMD EPYC).", "Our DFT code, RPA@r²SCAN dielectric matrix at one q-point with its ground state (30 atoms, 2 k-points, 1,574 empty bands, 150 eV screening cutoff): 51 s on 16 vCPUs (AMD EPYC).", "Our DFT code, DD-RSH-CAM single point (30 atoms, 18 k-points): 85 s on 16 vCPUs (AMD EPYC).", "Our DFT code, DD-RSH-CAM's screened stand-in single point with band energies (30 atoms, 18 k-points, bands at 1 k-point): 1.7 min on 16 vCPUs (AMD EPYC).", "Our DFT code, r²SCAN single point (30 atoms, 24 k-points): 26 s on 4 vCPUs (Intel Xeon Platinum 8259CL).", "Our DFT code, HSE06 single point with band energies (30 atoms, 18 k-points, bands at 1 k-point): 1.8 min on 16 vCPUs (AMD EPYC).", "Our DFT code, r²SCAN single point with band energies (30 atoms, 48 k-points, bands at 4 k-points): 10 s on 16 vCPUs (AMD EPYC).", "Our DFT code, r²SCAN DFPT Γ-point phonons, permittivity and Born charges with their ground state (30 atoms, 24 k-points, further k-points of its own for the field's response): 53 s on 16 vCPUs (AMD EPYC).", "pydefect, finite-size charge corrections, 22 runs: 2 to 5 s each on 4 vCPUs (AMD EPYC), summing to 64 s.", "Its runs, timed or not, include those on the perfect crystal, and the semilocal search for the defect's structures."]}}